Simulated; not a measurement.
{"title": "A matched pair for the selective deposition of Ru: RuO₄, with no inhibitor, on Ru(0001) and on SnO₂", "precursor": "RuO₄ [ruthenium tetroxide]", "co-reactant": "H₂ [hydrogen]", "series": ["Selective deposition: each precursor, with no inhibitor, on two surfaces. The first is bare Ru(0001), and the second is hydroxylated rutile SnO₂(110), with 4.7 terminal OH and 4.7 bridging OH per nm²", "Selective deposition: RuO₄ [ruthenium tetroxide], with no inhibitor, on two surfaces. The first is bare Ru(0001), and the second is each member in turn"], "method": "Plane-wave PAW DFT, on periodic slabs. Learned potentials quenched any glass and proposed the poses and paths, and r²SCAN+rVV10 refined the lowest, so it gives the structures, bond lengths and charges. The other functionals' energies are single points on those structures, with hybrids only where the slab has a gap. A lower pose or path may exist, and only a few sorts of first reaction were searched.", "known_errors": "Such calculations failed our test of whether they predict a measured selectivity. A kinetic rule, which we fixed beforehand, turned their energies into a call of growth on one surface, on the other, or with no selectivity. It was right for 22 of 50 published cases (44%), where always saying “no selectivity” is right for 25. Of the 25 selective cases it got 6 and had 3 backwards, and it called 9 of the other 25 selective. Where all the functionals agreed it was right for 19 of 38. On 24 further cases it got 11, as does that same guess. This tests the slabs, the energies and that rule together, and says nothing of any one energy's accuracy. The simpler comparisons of rates that are given here weren't tested themselves, and neither they nor the methods' agreement should be read as a forecast of whether or where a film grows. Each surface is one small, ideal patch, which is taken to stay as it is. A rate is that of the most reactive site that was found, however scarce, so a face with few such sites can seem as reactive as one with many. Steps, grain boundaries, dirt, later reactions, the precursor's decomposition in the gas and the growth of nuclei are left out, so a ratio of first steps' rates isn't a film's selectivity. This method's transition states missed our check against measurements: r²SCAN+rVV10 put 18 of 19, mostly of small molecules on silicon and metals, lower against the gas than experiments do, and was off by 0.38 eV on average (76% of their mean size, or 3.7 decades in a rate at 250 °C), and rev-vdW-DF2 by 0.30 eV (59%). A second check judged r²SCAN+rVV10's mean errors by pass marks that we fixed beforehand. Its measurements are mostly of small molecules, and its desorptions mostly of weakly bound ones, near 200 K. The 55 free-energy barriers to desorption from metals were 22% off, mostly too high, which passes, but is no better than guessing one value for all (rev-vdW-DF2 was 30% off, mostly too low, and misses). Without Au and Ag r²SCAN+rVV10's error is 32%, which would miss. The 31 on bare oxides and graphite were 18% off, which passes (rev-vdW-DF2 was 29% off, and misses). The 20 prefactors of desorption were 1.5 decades off, mostly too high, which only just passes, but is no better than guessing one value for all. The 16 free-energy barriers to a first reaction on metals were 26% off, mostly too low, which misses (rev-vdW-DF2 was 26% off, mostly too low, and misses). The 14 free-energy barriers to a layer's decomposition on metals were 51% off, mostly too high, which misses, and is no better than guessing one value for all (rev-vdW-DF2 was 50% off, and misses). The worst was four times too high, in a perfect layer that left its fragments no free site, and 3 more layers gave no value. The 10 chances that a precursor reacts at a collision were 4.2 decades off, too high in 8, which misses, and is no better than guessing one value for all (rev-vdW-DF2 was 4.0 decades off, too high in 8, and misses). About half of those references are our estimates from the dose that saturates a face, whereas the calculation is for its best site. The 12 chances that H₂ or CH₄ reacts at a collision with a metal were 1.6 decades off, too high in 12, which passes (rev-vdW-DF2 was 1.0 decades off, too high in 10, and passes). The 43 full layers' densities were 27% off, which misses. On metals the outcome was right for 42 of 43 molecules that react on heating, and 18 of 27 that leave whole, which misses. Another 5 of its slowest cases hadn't ended. No rate was checked for a precursor of Mo, Ru or Hf, on a native oxide, or for any precursor on a layer.", "definitions": "Energies are electronic ones, in eV, with no zero-point term. A binding energy, a top and a reaction energy count from the surface and the molecule apart, and are negative where they lie lower. A reaction's top is its highest saddle, or what stands in for one, and its products may lie higher still. Its barrier is that top above the whole molecule's bound state, as it's given. No barrier was searched between that state and the gas or a path's start, so the desorption barrier is taken as the binding's size. A reaction's values are those of the site where its path was followed, and its product may lie lower at another. A table of the fastest reaction's rates takes each method's own fastest at each temperature. A star marks what is bound to the surface, and ·H a molecule or ligand that has taken up a hydrogen.", "rates": {"about": "Rates are by transition-state theory, from each named method's energies on r²SCAN+rVV10's structures, with a value for each temperature. The spread is the range of the methods' logarithms. rev-vdW-DF2 and optB88-vdW are close kin, so their agreement shows little. Gases are ideal, with their translation, rigid rotation, symmetry number and spin. Calculated vibrations are r²SCAN+rVV10's harmonic ones, of the whole molecule and of the surface's light atoms that it engages. A small imaginary one counts as real, and any under 50 cm⁻¹ is raised to that. Every site is taken to cover 0.2 nm², to match the calculated one, to ignore its neighbours and to trap each molecule that strikes it while it's empty. Desorption follows from that by detailed balance. “At once” marks a constant over kT/h, about 10¹³ s⁻¹, where this theory fails and no spread is given. A reaction's rate is how fast an unreacted site is converted for good, if that were its only reaction. A product can fall back until its by-product leaves, or until a further step uses it up, which is assumed to take a second. Only the time that a site spends unreacted is counted, so a rate can exceed that step's. An H atom that splits off an arriving molecule on a metal is assumed not to return. The rate includes the wait for a molecule, so it can't exceed the collisions, and methods that all reach that limit may still differ on the barrier. Tunnelling, other conformers and a weakly bound molecule's free gliding are left out, so the spread isn't the whole error. These are single steps on an ideal face, and not rates of growth.", "celsius": [150, 250, 350], "pressures_Pa": {"precursor": 10, "co-reactant": 100}}, "surfaces": {"Ru(0001)": {"is": "bare Ru(0001)", "work_function_eV": {"r²SCAN+rVV10": 5.15}}, "SnO₂": {"is": "hydroxylated rutile SnO₂(110), with 4.7 terminal OH and 4.7 bridging OH per nm²", "note": "Binding on this face changes with the number of layers. On the bare slab, split water is bound about 0.1 eV (6%) more weakly than with five or six.", "slab's_band_edges_from_the_vacuum_eV": {"r²SCAN+rVV10": {"highest_filled": -7.49, "lowest_empty": -5.2}, "HSE06-D3(BJ)": {"highest_filled": -8.39, "lowest_empty": -5.0}}}}, "precursor_on_the_clean_surfaces": {"Ru(0001)": {"cell": "1.01 nm², 64 atoms before the gas, 3×3 k-points and 540 eV", "doubts": ["Some of these results are doubtful; see the notes after them."], "whole_molecule": {"held_by": "9 bonds between its O and the face's Ru and 1 bond between its Ru and the face's Ru", "shortest_distances_Å": {"its O to the face's Ru": 2.13, "its Ru to the face's Ru": 2.78}, "its_most_stretched_bond": "Ru–O, by 17%", "bader_charge_of_the_bound_molecule_e": -1.9, "binding_energy_eV": {"r²SCAN+rVV10": -4.76, "rev-vdW-DF2": -4.09, "optB88-vdW": -4.15, "spread": "0.67 eV (14%)"}, "vibrations": "calculated", "desorption": {"log10_prefactor_per_second_at_250_C": 16.8, "log10_rate_constant_per_second": {"r²SCAN+rVV10": [-39.2, -28.5, -21.2], "rev-vdW-DF2": [-31.1, -21.9, -15.7], "optB88-vdW": [-31.9, -22.5, -16.2], "spread": [8.1, 6.6, 5.5]}}}, "fastest_reaction_by_r²SCAN+rVV10_at_250_C": {"equation": "RuO₄ → RuO₃* + O*", "doubts": ["Some of these results are doubtful; see the notes after them."], "sort": "scission of its Ru–O bond", "lengths_at_its_top_Å": {"Ru–O, parting": 2.31}, "bader_charge_of_the_gas's_atoms_at_its_end_e": -2.4, "barrier_eV": "Its top lies below the bound state that is given.", "top_eV": {"r²SCAN+rVV10": -5.26, "rev-vdW-DF2": -4.54, "optB88-vdW": -4.56, "spread": "0.72 eV (14%)"}, "reaction_energy_eV": {"r²SCAN+rVV10": -5.64, "rev-vdW-DF2": -4.83, "optB88-vdW": -4.86, "spread": "0.81 eV (14%)"}, "vibrations": "calculated", "notes_on_the_results": {"doubts": ["One of its bonds parts where no saddle was located, so its saddle is that of another stage.", "Its reaction energy is that of a lower form of the product, to which no way was calculated."]}}, "log10_rate_of_the_fastest_reaction_per_site_per_second": {"r²SCAN+rVV10": [4.3, 4.3, 4.2], "rev-vdW-DF2": [4.3, 4.3, 4.2], "optB88-vdW": [4.3, 4.3, 4.2], "spread": [0.0, 0.0, 0.0]}, "notes_on_the_results": {"doubts": ["The search for poses also met a reacted state (RuO₄ → RuO₂* + O* + O*) at about -6.7 eV in r²SCAN+rVV10, below the bound molecule and every product on the surface that is given. No path to it is given, so the molecule may be held more firmly than these values and rates suggest.", "One of its paths starts from a minimum at about -5.3 eV in r²SCAN+rVV10, which lies below the bound molecule but wasn't counted as whole. A molecule that settles there is held more firmly, and may face higher barriers, than is given."]}}, "SnO₂": {"cell": "1.29 nm², 180 atoms before the gas, 1×1 k-points and 540 eV", "doubts": ["Some of these results are doubtful; see the notes after them."], "whole_molecule": {"held_by": "1 hydrogen bond between its O and the face's H", "shortest_distances_Å": {"its O to the face's H": 2.25}, "bader_charge_of_the_bound_molecule_e": -0.04, "binding_energy_eV": {"r²SCAN+rVV10": -0.49, "rev-vdW-DF2": -0.34, "optB88-vdW": -0.49, "HSE06-D3(BJ)": -0.52, "ωB97M-V": -0.44, "spread": "0.18 eV (37%)"}, "vibrations": "calculated", "desorption": {"log10_prefactor_per_second_at_250_C": 15.3, "log10_rate_constant_per_second": {"r²SCAN+rVV10": [10.8, 11.7, 12.2], "rev-vdW-DF2": [12.5, "at once", "at once"], "optB88-vdW": [10.8, 11.7, 12.3], "HSE06-D3(BJ)": [10.4, 11.4, 12.0], "ωB97M-V": [11.3, 12.1, 12.6], "spread": [2.1, null, null]}}}, "fastest_reaction_by_r²SCAN+rVV10_at_250_C": {"equation": "O–H* + RuO₄ → O–RuO₃(OH)*", "doubts": ["Some of these results are doubtful; see the notes after them."], "sort": "addition of the face's O–H to its oxo ligand", "lengths_at_its_top_Å": {"O–H, parting": 1.58, "H–O, forming": 1.02, "Ru–O, forming": 2.19}, "bader_charge_of_the_gas's_atoms_at_its_end_e": -0.1, "barrier_eV": {"r²SCAN+rVV10": 1.0, "rev-vdW-DF2": 1.09, "optB88-vdW": 1.07, "HSE06-D3(BJ)": 1.22, "ωB97M-V": 1.19, "spread": "0.22 eV (22%)"}, "top_eV": {"r²SCAN+rVV10": 0.51, "rev-vdW-DF2": 0.74, "optB88-vdW": 0.58, "HSE06-D3(BJ)": 0.7, "ωB97M-V": 0.74, "spread": "0.23 eV (45%)"}, "reaction_energy_eV": {"r²SCAN+rVV10": 0.5, "rev-vdW-DF2": 0.72, "optB88-vdW": 0.56, "HSE06-D3(BJ)": 0.7, "ωB97M-V": 0.75, "spread": "0.25 eV (50%)"}, "vibrations": "calculated", "log10_prefactor_per_second_at_250_C": 11.0, "notes_on_the_results": {"doubts": ["By r²SCAN+rVV10 at 250 °C its product mostly falls back, so its rate rests on the assumed further step, and would be higher if that is quicker.", "A neighbouring proton served, and at the path's end its group hasn't got the reacting group's own in return.", "Its product is only a shoulder just past the saddle, and no settled form of it was found."]}}, "log10_rate_of_the_fastest_reaction_per_site_per_second": {"r²SCAN+rVV10": [-19.9, -18.6, -17.6], "rev-vdW-DF2": [-22.4, -20.6, -19.4], "optB88-vdW": [-20.6, -19.1, -18.1], "HSE06-D3(BJ)": [-22.2, -20.5, -19.3], "ωB97M-V": [-22.9, -21.0, -19.7], "spread": [3.0, 2.4, 2.1]}, "notes_on_the_results": {"doubts": ["D3's coefficients for Ru switch near these structures, by a step of about 0.08 eV for each such atom, so HSE06-D3(BJ)'s values are less sure."]}}}, "co_reactant_on_the_clean_surface": {"Ru(0001)": {"cell": "1.01 nm², 64 atoms before the gas, 3×3 k-points and 510 eV", "doubts": ["Some of these results are doubtful; see the notes after them."], "whole_molecule": {"held_by": "2 bonds between its H and the face's Ru", "shortest_distances_Å": {"its H to the face's Ru": 1.7}, "its_most_stretched_bond": "H–H, by 28%", "bader_charge_of_the_bound_molecule_e": -0.07, "binding_energy_eV": {"r²SCAN+rVV10": -0.68, "rev-vdW-DF2": -0.51, "optB88-vdW": -0.43, "spread": "0.25 eV (37%)"}, "vibrations": "calculated", "desorption": {"log10_prefactor_per_second_at_250_C": 14.7, "log10_rate_constant_per_second": {"r²SCAN+rVV10": [7.1, 8.5, 9.5], "rev-vdW-DF2": [9.1, 10.2, 10.9], "optB88-vdW": [10.1, 11.0, 11.6], "spread": [3.0, 2.5, 2.1]}}}, "fastest_reaction_by_r²SCAN+rVV10_at_250_C": {"equation": "H₂ → H* + H*", "doubts": ["Some of these results are doubtful; see the notes after them."], "sort": "scission of its H–H bond", "lengths_at_its_top_Å": {"H–H, parting": 1.17}, "bader_charge_of_the_gas's_atoms_at_its_end_e": -0.56, "barrier_eV": {"r²SCAN+rVV10": 0.02, "rev-vdW-DF2": 0.03, "optB88-vdW": 0.04, "spread": "0.02 eV"}, "top_eV": {"r²SCAN+rVV10": -0.66, "rev-vdW-DF2": -0.48, "optB88-vdW": -0.38, "spread": "0.28 eV (42%)"}, "reaction_energy_eV": {"r²SCAN+rVV10": -1.38, "rev-vdW-DF2": -1.17, "optB88-vdW": -1.04, "spread": "0.34 eV (25%)"}, "vibrations": "calculated", "notes_on_the_results": {"doubts": ["By r²SCAN+rVV10 at 250 °C its H could return within a second, so its rate holds only if that H is carried off."]}}, "log10_rate_of_the_fastest_reaction_per_site_per_second": {"r²SCAN+rVV10": [6.3, 6.2, 6.2], "rev-vdW-DF2": [6.3, 6.2, 6.2], "optB88-vdW": [6.3, 6.2, 6.2], "spread": [0.0, 0.0, 0.0]}, "notes_on_the_results": {"doubts": ["The bound molecule has a bond far longer than in the gas (H–H, by 28%), so it's only loosely called whole."]}}}, "comparison": {"about": "These are calculated steps on ideal slabs, and no forecast of whether or where a film grows, even where the methods agree. A rule that we built on such steps called 22 of 50 published cases of selective deposition rightly (44%), where always saying “no selectivity” gets 25. What follows comes from the same states as the rates above. The precursor's uptake is how often an empty site gains it for at least a second. Where the bound molecule stays that long, every collision is assumed to count, less any that a calculated saddle before that state turns back. Otherwise it's the collisions times the chance of its likeliest reaction that leaves its central atom there. It has a range where a product can fall back or carry that atom off, or where the whole molecule, if it ignored its neighbours, would fill most sites but leaves within a second, as the further step that uses that state up takes a second or no time. Where r²SCAN+rVV10 has a by-product leave within that second, its calculated exit is the further step, and gives no range.", "log10_of_the_precursor's_uptake_on_Ru(0001)_over_that_on_SnO₂": {"r²SCAN+rVV10": ["11.4 to 24.2", "10.1 to 22.8", "9.1 to 21.9"], "rev-vdW-DF2": ["14.2 to 26.7", "12.3 to 24.9", "11.0 to 23.6"], "optB88-vdW": ["12.3 to 24.9", "10.8 to 23.4", "9.8 to 22.3"], "spread": [2.8, 2.2, 1.9]}, "at_250_C": "By r²SCAN+rVV10, on Ru(0001) the precursor binds by 4.8 eV and stays, and is assumed to be taken up at every collision, which is an upper limit, as any barrier on its way in is left out. On SnO₂ the precursor is taken up by reacting (O–H* + RuO₄ → O–RuO₃(OH)*), at under 10^-10 s⁻¹, or at about 10^-6 s⁻¹ if that product, which can fall back, is used up at once. Its calculated uptake is at least tenfold faster on Ru(0001) by all 3 methods."}}